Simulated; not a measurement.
{"formula": "Eu2H3Br", "space_group": "P-3m1", "property": "band gap", "method": {"name": "HSE06, without phonons or spin–orbit coupling", "program": "our DFT code", "known_error": "In our tests on three rock-salt chalcogenides of divalent europium, HSE06's gap was 1 to 1.5 eV narrower than the measured one, and we have no test on its other compounds."}, "notes": ["The least direct gap is taken within one spin.", "With divalent europium this gap depends on the code: VASP's is usually about 0.3 eV narrower than our DFT code's.", "HSE06's band edges were sought on its k-mesh, at points where the ground state's bands lie at or near their edges, and where its own levels pointed to a narrower gap. So a place that symmetry doesn't fix is usually taken from those bands, and is only rough.", "HSE06 with spin–orbit coupling isn't set up here for magnets.", "Coordinates of k are in the reciprocal axes of the conventional cell.", "The remaining notes are on the crystal's structure and ground state.", "r²SCAN can make the volume of a compound of divalent Eu 5% too small.", "r²SCAN puts europium's filled 4f states too high, so the real gap may be much wider than r²SCAN's.", "r²SCAN can choose the wrong magnetic order, or give one to a crystal that really has none."], "caution": "The crystal's structure or ground state is in some doubt; see the notes after the results.", "structure": {"cell": {"a": 4.06, "c": 7.079}, "sites": [["Eu", "2d", "1/3", "2/3", 0.1902], ["H", "1a", 0, 0, 0], ["H", "2d", "1/3", "2/3", 0.8522], ["Br", "1b", 0, 0, 0.5]], "relaxed_in": "r²SCAN", "starting_structure": "a calculated one from the Materials Project"}, "values": {"band_gap_eV": 1.39, "gap_type": "indirect", "valence_top_at": "A", "conduction_bottom_at": "near k = (0.16, 0.16, 0.5)", "least_direct_gap_eV": 1.7, "least_direct_gap_at": "A", "band_gap_with_spin_orbit_eV": null}, "ground_state": {"method": "r²SCAN", "program": "our DFT code", "energy_above_hull_meV_per_atom": 0, "band_gap_eV": 0.32, "magnetic_order": "ferromagnetic", "kind_of_order_is_decided_in_this_method": false}, "notes_on_the_results": {"notes": ["Both edges belong to the majority spin.", "The remaining notes are on the crystal's structure and ground state.", "The magnetic order is undecided, since the lowest states are too close to rank with confidence.", "The gap depends on the order: in r²SCAN and on the same k-points, another state, with opposed spins and no net moment, has a gap that is 0.27 eV wider."]}, "run_times": {"this_property": ["Our DFT code, HSE06 single point with band energies (6 atoms, 75 k-points, bands at 4 k-points, spin-polarised): 16 s on 16 vCPUs (AMD EPYC)."]}}